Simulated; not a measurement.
{"formula": "Zn2TeSe", "space_group": "P3m1", "property": "point defect", "of": {"defect": "Li on Zn's site", "site": ["Zn", "1a", 0, 0, 0]}, "method": {"name": "HSE06 supercell at one k-point, with the atoms held where r²SCAN+rVV10 left them after a search in PBEsol, and corrected for its size", "program": "VASP 6.6.1, with our DFT code for the band gap and the permittivities, and pydefect 0.10.1 for the correction"}, "notes": ["Only the nearest neighbours are listed, so longer bonds may be left out.", "A shallow level's depth isn't the hybrid's own, since the model takes its mass and permittivity from the study in r²SCAN.", "The remaining notes are on the crystal's structure and ground state.", "Without spin–orbit coupling, a narrow gap in r²SCAN+rVV10 of a compound of Sb, Te, Hg or Tl can be too wide as well as too narrow.", "With spin–orbit coupling a gap in r²SCAN+rVV10 is usually too narrow, so it needn't be nearer the real one than the gap without."], "caution": "Some of these results are doubtful; see the notes after them.", "structure": {"cell": {"a": 4.139, "c": 6.809}, "sites": [["Zn", "1a", 0, 0, 0], ["Zn", "1b", "1/3", "2/3", 0.4679], ["Te", "1a", 0, 0, 0.613], ["Se", "1b", "1/3", "2/3", 0.1092]], "relaxed_in": "r²SCAN+rVV10", "starting_structure": "a calculated one from the Alexandria database"}, "values": {"host_band_gap_eV": 1.5, "stable_charges": [0, -1], "transition_levels": [{"charges": "0/-1", "above_valence_band_eV": 0.08, "below_conduction_band_eV": 1.42, "kind": "shallow acceptor"}]}, "ground_state": {"method": "r²SCAN+rVV10", "program": "our DFT code", "energy_above_hull_meV_per_atom": 36, "magnetic_order": "none"}, "notes_on_the_results": {"notes": ["Charges from +1 to −1 were calculated, in a supercell of 48 atoms whose images lie 10.7 Å apart. There, at one mean-value k-point, away from Γ, VASP relaxed nine defect structures with PBEsol, and then, with r²SCAN+rVV10, the best at each charge that the defect held. A relaxation stops, often at its first step in the second functional, once it is predicted to gain under 4 meV more in the first or 8 meV in the second, and that gain is counted. One that runs out of steps may have up to 50 meV left. The size correction (after Kumagai and Oba) uses a static permittivity of 9.7 to 10.1 by axis. Of two sites it is on the one that is lowest at a charge of −1, by 0.46 eV in PBEsol. Its other charges were started only there, and on another site its levels may differ.", "VASP then ran HSE06 on two of the defect's structures and on the perfect cell, with the atoms held. Those are the states that were stable in r²SCAN or might become so, and the hybrid hasn't tested any other charge. The valence-band top is the perfect cell's highest level, moved by r²SCAN's step from its k-point to the true top, and the gap of 1.5 eV is HSE06's by our DFT code. These values leave out spin–orbit coupling, which narrows the ground state's gap by 0.26 eV.", "As the Fermi level rises through the gap, the defect's charge goes from 0 to −1. (0/−1) is shallow: no deeper state of its hole was found, and a hydrogen-like model with a calculated band mass of 0.56 free-electron masses binds it by roughly 0.079 eV. No positive state was found to be stable in the gap.", "Counting from the valence-band top, the study from r²SCAN+rVV10's energies, in the same gap, has (0/−1) shallow, about 0.079 eV from the valence-band top by a hydrogen-like model.", "At a charge of −1, it has 3 Se at 2.56 Å and 1 Te at 2.72 Å, where Zn had 3 Se at 2.50 Å and 1 Te at 2.63 Å.", "In HSE06 some of the charge is in a band at a charge of 0, so that state is left out.", "These further numbers aren't settled. A state at a charge of 0 isn't counted, since some of the charge is in a band. If it is counted, then by HSE06's own states, at 0 and −1, (0/−1) lies 0.03 eV above the valence-band top. The energy of so spread a hole depends on the cell. At its one k-point, the perfect crystal's highest filled level lies 0.28 eV below the valence-band top, and the hole gains up to 0.11 eV by exchange with itself.", "The remaining notes are on the crystal's structure and ground state.", "Another structure of this formula, one from Alexandria in space group I-42d, lies 22 meV per atom below the crystal."], "on_the_method": {"known_error": "Only two deep acceptors' levels were checked, which were 0.06 and 0.13 eV deeper than measured."}}, "run_times": {"this_property": ["Our DFT code, r²SCAN single point, 2 runs (4 atoms): 5 s (144 k-points) and 7 s (450 k-points) on 4 vCPUs (AMD EPYC).", "Our DFT code, r²SCAN single point with band energies, 2 runs (4 atoms, 144 k-points): 5 s (bands at 4 k-points) and 9 s (bands at 82 k-points) on 4 vCPUs (AMD EPYC).", "Our DFT code, HSE06 single point (4 atoms, 196 k-points): 19 s on 16 vCPUs (AMD EPYC).", "Our DFT code, r²SCAN single point with band energies (4 atoms, 240 k-points, bands at 4 k-points): 5 s on 4 vCPUs (AMD EPYC).", "Our DFT code, r²SCAN DFPT Γ-point phonons, permittivity and Born charges with their ground state (4 atoms, 288 k-points, 972-point k-mesh for the density and further k-points of its own for the field's response): 25 s on 16 vCPUs (AMD EPYC).", "pydefect, finite-size charge corrections, 9 runs: 2 to 3 s each on 4 vCPUs (AMD EPYC), summing to 19 s.", "Its runs, timed or not, include those on the perfect crystal, and the semilocal search for the defect's structures."]}}